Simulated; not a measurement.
{"formula": "Tl2ReBr6", "space_group": "Fm-3m", "property": "magnetic ordering temperature, exchange couplings and magnons", "method": {"name": "r²SCAN+rVV10 fit to collinear orders' energies, with a classical Monte Carlo", "program": "The DFT code and UppASD 6.0.2", "known_error": "On insulators in our tests, it came within a quarter of the measured ordering temperature for 8 of 17, and was mostly too high."}, "notes": ["The couplings are from the energies of collinear orders, with the relaxed crystal held. 8 runs were made, in cells of up to 36 atoms. The k-meshes have 12 to 36 points. The order's distortion, which is averaged out of the structure, is left out of these runs too. It lowers the calculated order, so the model can understate that order's stability and its ordering temperature.", "The Curie–Weiss temperature is much rougher than an ordering temperature, and can have the wrong sign where couplings compete.", "A coupling's neighbours are the number of such pairs that an atom of its first site has, on average.", "With the same couplings, quantum spins S would have mean-field and Curie–Weiss temperatures (S + 1)/S times as large as these classical ones.", "The values leave out spin–orbit coupling.", "The remaining notes are on the crystal's structure and ground state.", "Without a U, the gap in r²SCAN+rVV10 of a compound with moments on an open d shell can be several times too narrow.", "The magnetic orders were compared without spin–orbit coupling, which is strong on Re, and can change which is lowest.", "r²SCAN+rVV10 can choose the wrong magnetic order, or give one to a crystal that really has none."], "caution": "Some of these results are doubtful; see the notes after them.", "values": {"neel_temperature_K": null, "mean_field_temperature_K": 47, "curie_weiss_temperature_K": -142, "model_keeps_the_order": true, "magnon_bandwidth_meV": 16, "fastest_magnon_speed_km_per_s": 13, "mean_spins_with_what_they_induce_μB": {"Re": 3.0}, "chief_couplings": [{"pair": "Re–Re", "distance_Å": 7.24, "neighbours": 12, "spins": "67% opposed", "J_meV": -3.05}]}, "structure": {"cell": {"a": 10.238}, "sites": [["Tl", "8c", 0.25, 0.25, 0.25], ["Re", "4a", 0, 0, 0], ["Br", "24e", 0.2447, 0, 0]], "relaxed_in": "r²SCAN+rVV10", "starting_structure": "a calculated one, made by putting other elements into a structure from the Materials Project or the Crystallography Open Database and relaxing it with the learned potential PET-OMat"}, "ground_state": {"method": "r²SCAN+rVV10", "program": "dft", "energy_above_hull_meV_per_atom": 0, "magnetic_order": "antiferromagnetic"}, "notes_on_the_results": {"notes": ["They are fitted to E = −Σ J e·e over pairs of unit vectors, so a positive J favours parallel spins. There is 1 coupling, out to 7.2 Å, which takes in those of longer bonds. The fit misses the energies by 0.29 meV per spin, where those energies span 24 meV per spin. So large a misfit could hide weak couplings that matter, so the results are rough.", "All of one atom's couplings add up to: Re +12.2 meV. In such a sum each counts as positive where it favours this order. In the model, parallel spins lie 24 meV per spin above this order, with the structure held.", "In the model this order is stable against every small turn, so no spiral, canting or other order lies lower.", "In a classical Monte Carlo (UppASD) it orders at 16 K, against 47 K in mean field. In two directions or three the order has next to no stiffness against a slow twist, since its couplings are weak there, or cancel. The Monte Carlo's figure then rests on what little holds the order together, and on the shape of the sample that was simulated, so it isn't given as a value. Whether and where the real crystal orders would also depend on quantum fluctuations and on the anisotropy, which is left out.", "The magnons are from linear spin-wave theory without anisotropy. The long waves' speed in the slowest direction couldn't be settled.", "The remaining notes are on the crystal's structure and ground state.", "In its magnetic order, a distortion strains the crystal by up to 0.3%, which is averaged out in the structure that is given."]}, "run_times": {"this_property": ["r²SCAN+rVV10 single point, 4 runs (18 atoms, spin-polarised): from 14 s (25 k-points) to 22 s (36 k-points) on 4 vCPUs (Intel Xeon), summing to 71 s.", "r²SCAN+rVV10 single point, 4 runs (36 atoms, spin-polarised): from 16 s to 44 s (both of those: 12 k-points) on 16 vCPUs (Intel Xeon), summing to 1.9 min.", "UppASD, classical Heisenberg Monte Carlo temperature scan with the model's ground state and spin waves (2 spins and 12 couplings per cell, supercells of some thousands of spins): 26 s on 16 vCPUs (AMD EPYC).", "Together these used 43 vCPU-minutes."]}}